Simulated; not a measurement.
{"material": "amorphous Sb₂₉S₃₈Se₃₃", "nominal_atomic_percent": {"S": 38.0, "Sb": 29.0, "Se": 33.0}, "how_its_cells_were_made": "A learned potential (a NEP) cooled 6 melts of about 100 atoms (starting temperature 1200 K) at 0.7 K/ps, under 0.3 GPa, and another, PET-MAD, annealed them. VASP, in r²SCAN+rVV10 without spin, then relaxed each glass's atoms and volume at 0 K. The melts were cooled under a load, which was chosen to bring six trial glasses near their measured densities. So fast a quench leaves more disorder than a real glass has, and the composition may really crystallise or unmix.", "cell": "Number 6 of 6. One cell's values scatter about the glass's.", "atoms_in_the_cell": {"S": 39, "Sb": 30, "Se": 34}, "structure": {"method": "A learned potential's quench, last relaxed in r²SCAN+rVV10 by our DFT code.", "cubic_cell_side_angstrom": 14.249, "positions_angstrom": {"S": [[1.25, 6.76, 2.3], [12.9, 2.51, 7.82], [4.24, 4.51, 2.34], [4.59, 5.86, 0.84], [10.96, 4.41, 10.07], [2.52, 0.85, 8.13], [8.33, 6.84, 9.26], [2.58, 11.46, 9.29], [0.26, 10.08, 1.46], [7.93, 13.43, 7.97], [13.47, 13.7, 1.93], [8.3, 13.65, 11.6], [13.95, 5.85, 8.19], [9.52, 8.24, 0.5], [6.36, 6.5, 9.56], [10.05, 2.58, 10.12], [6.48, 3.12, 11.25], [0.06, 12.43, 11.27], [10.07, 4.21, 3.54], [13.17, 13.43, 6.12], [7.65, 5.47, 1.5], [5.25, 14.03, 9.75], [9.2, 10.27, 9.18], [7.62, 11.35, 2.37], [3.63, 2.55, 5.11], [4.28, 12.56, 6.16], [9.77, 13.88, 0.43], [7.87, 3.46, 12.66], [12.09, 7.25, 3.01], [3.59, 2.76, 1.44], [8.77, 10.82, 5.65], [3.83, 9.39, 0.75], [7.13, 1.77, 4.43], [11.04, 7.71, 7.1], [11.36, 14.01, 5.5], [6.26, 5.5, 4.91], [2.1, 0.42, 14.05], [2.4, 6.15, 5.66], [8.85, 7.87, 3.96]], "Sb": [[7.25, 9.26, 1.1], [12.4, 9.15, 0.41], [9.89, 6.39, 2.26], [1.98, 12.22, 7.02], [12.87, 2.43, 4.09], [10.93, 1.12, 8.12], [1.37, 0.59, 2.34], [0.23, 5.68, 10.73], [7.48, 12.8, 0.38], [2.24, 3.2, 7.18], [6.99, 12.15, 9.85], [2.37, 6.85, 0.14], [5.79, 3.41, 5.98], [2.5, 11.41, 0.02], [12.76, 10.27, 11.11], [13.58, 11.58, 3.15], [8.84, 2.75, 1.97], [8.16, 5.92, 13.38], [5.77, 8.77, 10.55], [4.63, 7.07, 6.01], [13.12, 8.28, 8.11], [10.99, 8.98, 4.43], [11.7, 4.69, 7.57], [3.39, 4.41, 11.49], [2.95, 9.54, 3.1], [8.01, 9.06, 7.31], [1.65, 4.72, 3.71], [9.88, 11.99, 7.49], [2.99, 13.35, 10.81], [4.78, 0.37, 7.32]], "Se": [[0.57, 1.0, 5.17], [9.2, 7.62, 11.31], [13.27, 13.53, 12.9], [9.95, 0.35, 2.51], [3.16, 12.21, 2.48], [7.68, 10.64, 13.2], [10.93, 5.28, 14.12], [9.54, 2.82, 6.54], [1.4, 3.38, 10.11], [4.65, 2.28, 12.25], [10.34, 13.33, 10.81], [4.42, 11.86, 12.42], [13.34, 13.32, 8.3], [5.67, 9.97, 7.99], [13.51, 4.77, 4.94], [4.47, 4.1, 8.2], [1.51, 4.55, 13.32], [14.2, 9.04, 5.84], [5.71, 0.49, 3.36], [11.45, 11.08, 13.19], [2.14, 9.61, 6.46], [11.5, 7.56, 11.34], [3.24, 8.55, 11.17], [0.46, 1.21, 12.86], [5.38, 1.47, 1.24], [5.22, 8.72, 4.04], [2.19, 7.13, 9.59], [10.87, 3.02, 0.21], [6.0, 7.25, 12.93], [0.05, 8.71, 12.45], [14.18, 2.78, 1.87], [11.57, 0.94, 11.5], [7.62, 3.14, 7.85], [11.19, 10.89, 2.33]]}}, "density": {"method": "The volume that VASP's r²SCAN+rVV10 gave after the learned potential's quench.", "known_error": "It was about 4% under the measured density in 32 chalcogenide glasses and films.", "g_per_cm3": 4.36}, "thermal_conductivity": {"method": "Calculated by the harmonic theory of Allen and Feldman, in r²SCAN+rVV10 without spin, by our plane-wave PAW DFT code. That relaxed the cell's atoms again at its volume, to 0.003 eV/Å, and found its force constants by perturbation theory, at 300 eV and Γ. They were interpolated to 4×4×4 wavevectors. The long-ranged forces of the Born charges are left out in this cell, where the filled and empty levels at that k-point, which may be a defect's, lie within 0.5 eV, and the levels there are smeared by 0.05 eV. A mode's diffusivity sums its couplings to the others by the heat flux, and we gave that sum's delta function a Gaussian's standard deviation of 0.4 meV, which is four spacings of the lower half of the modes. The modes have Bose–Einstein statistics, and the structure is frozen at every temperature. Anharmonicity, the long free paths of sound waves, any electrons' heat and a film's interfaces are left out.", "known_error": "It usually reads low, and it failed its check on changes. For about 35 chalcogenide glasses and films at room temperature, it gave a median of about 0.75 of the measured value, and 0.6 to 1.15 for eight in ten. Most bulk selenides read about 0.7, as did Ge₂Sb₂Te₅, the best-measured film, while one laboratory's films and two Te-rich glasses mostly read high. It followed the changes among bulk Ge–Ga–Se glasses, but among like tellurides it did worse than assuming none. Other temperatures are unchecked, and many such glasses soften or crystallise below 600 K.", "at_300_k_w_per_m_k": 0.163, "along_x_y_and_z_at_300_k_w_per_m_k": [0.157, 0.161, 0.171], "by_temperature_w_per_m_k": {"100 K": 0.147, "150 K": 0.156, "200 K": 0.16, "250 K": 0.162, "300 K": 0.163, "400 K": 0.164, "500 K": 0.165, "600 K": 0.165}}, "run_times": ["r²SCAN+rVV10 relaxation, perturbation theory and Allen–Feldman sums in our DFT code (103 atoms): 916 s on 16 vCPUs (AMD EPYC)."]}